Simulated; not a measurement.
{"formula": "Ba3Ca7Ga4", "space_group": "C2/m", "property": "orbital make-up of the electronic states", "method": {"name": "r²SCAN, with Löwdin's projections of the states", "program": "our DFT code", "known_error": "In our tests on 61 crystals, our DFT code and VASP agreed within 0.05 eV on a centre and 1 point on a share nine times in ten, but another choice of orbitals often changes a share by 10 to 60% of itself, and typically moves a centre by 0.1 eV, or by 0.3 for an early metal's d and 0.7 for a metal's p."}, "notes": ["Our DFT code projects the states on free atoms' orbitals, made orthogonal by Löwdin's method, and our own script averages over energy, so counts and shares are approximate."], "caution": "Some of these results are doubtful; see the notes after them.", "structure": {"cell": {"a": 19.198, "b": 5.29, "c": 12.233, "beta": 126.53}, "sites": [["Ba", "2a", 0, 0, 0], ["Ba", "4i", 0.3057, 0, 0.2915], ["Ca", "2c", 0, 0, 0.5], ["Ca", "4i", 0.1705, 0, 0.4161], ["Ca", "4i", 0.3067, 0, 0.9646], ["Ca", "4i", 0.4919, 0, 0.7261], ["Ga", "4i", 0.1066, 0, 0.8288], ["Ga", "4i", 0.3296, 0, 0.7275]], "relaxed_in": "r²SCAN", "starting_structure": "a calculated one from the Alexandria database"}, "values": {"filled_shells": null, "shares_at_the_fermi_level_percent": null}, "ground_state": {"method": "r²SCAN", "program": "our DFT code", "energy_above_hull_meV_per_atom": 58, "magnetic_order": "antiferromagnetic"}, "notes_on_the_results": {"notes": ["A run for this analysis departs from the ground state's: a moment differs by 0.18 μB. So one of the two isn't converged, or they are in different states. For that reason its figures, which follow, don't count as the crystal's values. Filled states per atom, of the shells that this analysis covers, with their centre, and in brackets their mean energies around the 10% and the 90% mark: Ba 5p, 6.0 electrons at −14.06 eV (−14.23 to −13.96); Ga 4s, 1.7 electrons at −5.53 eV (−5.87 to −3.80); Ga 4p, 3.6 electrons at −0.78 eV (−1.94 to −0.12). Energies are from the Fermi level, and states are counted down to −17 eV. A shell may have gaps between its marks, and a little weight in a distant band can pull either one far out.", "A run for this analysis departs from the ground state's: a moment differs by 0.18 μB. So one of the two isn't converged, or they are in different states. For that reason its figures, which follow, don't count as the crystal's values. States at the Fermi level, per eV and per atom of each element: Ba 5d 0.456, Ca 3d 0.318, Ga 4s 0.006 and Ga 4p 0.903. So the states there are 17% Ba 5d, 28% Ca 3d, 45% Ga 4p and 10% in other orbitals. The d shells of Ba and Ca are wide enough to take in part of their neighbours' states, so their shares can be too high. All the states, of both spins, per eV and atom: 0.575 at the Fermi level. Below it they average 1.422 over 0.3 eV and 0.825 over 1.5 eV, and above it 0.524 and 0.792. Averaged over about 0.1 eV, the curve that gives those means has 1.178 at its own Fermi level, so the figures at the Fermi level depend much on how the states are smeared and sampled. Within 1.5 eV of the Fermi level, and averaged over about 0.1 eV, that density is highest (1.48) at −0.20 eV, and stays above half of that from −0.68 to +0.08 eV. It is lowest (0.25) at +0.25 eV.", "The remaining notes are on the crystal's structure and ground state.", "DFT often gives a metal weak moments that the real one lacks, so this one's may not be real."]}, "run_times": {"this_property": ["Our DFT code, r²SCAN single point with density of states, 2 runs (28 atoms, 147 k-points, 676-point k-mesh for the density of states, spin-polarised): 17 to 28 min each on 16 vCPUs.", "Our DFT code, r²SCAN single point with density of states, 6 runs (28 atoms, 676-point k-mesh for the density of states, spin-polarised): from 14 min (363 k-points) to 37 min (147 k-points) on 32 vCPUs, summing to 2.4 h.", "Together these used 87 vCPU-hours.", "Of these, the runs added for the analysis of the shells (methods run: r²SCAN) used 48 vCPU-hours.", "Of these, the runs added for the analysis of the Fermi level (methods run: r²SCAN) used 39 vCPU-hours.", "A calculation may also rest on runs that weren't added for it."]}}